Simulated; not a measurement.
{"property": "capture of carriers at a defect's level", "host": "silicon", "formula": "Si", "space_group": "Fd-3m", "defect": "In on a site of Si next to an interstitial Ni", "symbol": "In_Si–Ni_i", "level": "(+1/0)", "series": ["Capture at the levels of In_Si–Ni_i in silicon", "Capture at the (+1/0) level of In_Si in silicon, alone and with a neighbouring defect", "Capture at the (+1/0) level of Ni_i in silicon, alone and with a neighbouring defect"], "method": "Every value is calculated by DFT, and not measured, in our plane-wave PAW DFT code. Each is under its method's name: the screened hybrid HSE06; DD-r²SCAN, which is r²SCAN with a share of 1/ε∞ = 0.089 of unscreened exact exchange; the middle-range hybrid HISS; or plain r²SCAN, whose gap is too narrow. The cell has 216 sites, on r²SCAN's lattice, with a shifted 2×2×2 k-mesh and smooth cutoffs centred on 360 eV (HSE06 and HISS) and 480 eV (DD-r²SCAN and r²SCAN). Each charge's start came from a search of many sites, shapes and spins in r²SCAN and HSE06, on an earlier build. HSE06 relaxed those starts. To find two states that a downhill path joins, one charge's structure is then given the other charge and relaxed. Each method relaxed both states at those spins, and followed each along the line through the minima, with closed shells kept unpolarised. Lower electronic states were searched for at both minima's structures, and not at the other points. The points take a looser SCF tolerance than the default, which moved a test's energy by under 0.2 meV. Where the carrier leaves its orbital on the defect, the difference of the two curves is extended as a straight line. Levels have Kumagai and Oba's correction (Phys. Rev. B 89, 195205), and count from that method's own band edges. Cross-sections follow Alkauskas, Yan and Van de Walle (Phys. Rev. B 90, 075202), on each method's anharmonic curves. All take HSE06's electron–phonon coupling with the bands within 26 meV of the edge, uncorrected for the cell's charge, and a point charge's Sommerfeld factor at HSE06's harmonic mean mass. That analysis is by our own code. There is no spin–orbit coupling, dispersion term, vibrational entropy or narrowing of the gap by vibrations.", "lab_check": {"result": "This kind missed most of the marks that were set before it was compared with measurements. Only its levels passed. The figures are HSE06's, mostly for Si, Ge and GaN, and no gate oxide or silicon nitride was checked.", "levels": "Passed in HSE06 and DD-r²SCAN, and missed in the other two. 55 of 57 were found, and missed by 0.13 eV on average (10% of the gap), and by up to 0.67. DD-r²SCAN's missed by 0.13, HISS's by 0.18 and r²SCAN's by 0.28. Differences within a host missed by 0.14 eV, which is 90% of their mean size, though those over 0.2 eV had the right sign in 93% of pairs. The only three in oxides (Ga₂O₃ and ZnO) were all about 0.4 eV too shallow (34 to 71% of their depth). HSE06's gaps of GaN and AlN are 8% too narrow, and the other hybrids' 5 to 16% too wide. Oxides' gaps may be further off.", "relaxation_energies": "Missed. 20 were too large by 0.17 eV on average (53% of the measured mean), as an offset and not a factor, and the other hybrids' were larger still. In GaN about 0.07 eV of that comes from how the measured ones are defined. Changes within a host were good to 28%, and those over 0.1 eV had the right sign in 96% of pairs. Ten phonon energies were 37% too low, largely as they leave out the ions beyond the cell.", "light": "Missed. All 16 energies were too low, by 0.45 eV on average (17%; DD-r²SCAN's missed by 12% and HISS's by 11%) and by up to 1.3 in ZnO, though changes over 0.2 eV within a host all had the right sign. Ten widths in GaN were within 11% on average, but their order was unreliable.", "cross_sections": "Missed badly. 30 of 44 got a value. The 16 that release under three times their relaxation energy were off by a median factor of 10, and by up to 10⁵. The other 14 were off by a median factor of about 6,000, and by up to 10¹⁰ or more, nearly all too low, as were all 7 at attractive centres.", "barriers": "Missed. The cross-sections' own had a value for only 11, which missed by 0.02 eV on average, or as much as their size. Of the 16 classical barriers on the curves, 8 were under 0.1 eV, and the rest were 0.12 to 2.3 eV. So a high barrier or a small cross-section here doesn't show that the real capture is slow."}, "known_error": "A random sample, of 69 levels of 25 defects, was repeated in HSE06 in a cell about twice as large, at one k-point. In gaps over 2 eV the levels moved by 0.3% of the gap on average, the relaxation energies by 1.5% of their mean and the barriers by 5% of theirs. In narrower gaps those were 1.3%, 7% and 27%, the last mostly in a few cases. Cross-sections typically moved under twofold, but at worst by over 10⁵ (in Ge). By the later, fuller set of those repeats, about one in nine distances between the minima, and one in seven Huang–Rhys factors, moved by 10% or more. Searching 26 crossings in all coordinates changed their barriers by about 20% of their mean, and lowered 5 by over 0.1 eV. In a small cell, VASP's HSE06 repeated 172 sums of the two relaxation energies to 0.3% of their mean in the wider gaps, and to 0.5% in the narrower. In one more it ended in another electronic state, and was 55% higher. A barrier that rests on an extended curve is rough. Searching 61 defects again, with three times the random moves, found a lower state at 7 of their 183 stable charges (4%).", "definitions": "Q is the mass-weighted distance along the straight line from the higher charge's minimum (x = 0) to the lower's (x = 1). A charge's relaxation energy is its energy at the other's structure above its own minimum. Its phonon energy is from the cell's curvature along Q about that minimum, and its Huang–Rhys factor counts the phonons in its relaxation. A barrier on the curves is the least classical energy at which the two states meet, with the carrier at its band's edge. Tunnelling or a crossing off the line can make a real activation energy far lower, and a repulsive centre's field adds to it. Marcus's is (released − λ)²/4λ, for the mean relaxation energy λ, where the two are within twofold. A capture is inverted if it releases more than the final charge's relaxation energy. Light's energies are vertical ones, between the level and that band's edge. They're given where they lie in the gap and both charges keep the carrier on the defect, and don't show that it glows. A width is at half height, for a Gaussian. It takes one vibration along the line for all those in the cell, and so is narrower than they would give wherever soft and stiff ones both take part. A cross-section is for direct capture by many phonons alone, into one final structure, and is the coefficient over √(3kT/m), with the density-of-states mass. It leaves out capture through excited or hydrogen-like states, other vibrations, Auger capture and light, so a real one can be far larger. The carrier is taken to be in its band, though many oxides trap holes by themselves. A host's atom between the sites, with an empty site beside it, has sometimes just swung aside by about 1 Å, with its bonds whole. A small v is a vacancy.", "notes_with_values_in_HSE06_unless_they_name_another_method": ["Some of these results are doubtful; see the notes after them."], "band_gap_eV": {"HSE06": 1.14, "DD-r²SCAN": 1.15, "HISS": 1.42, "r²SCAN": 0.77}, "level_above_valence_band_eV": {"HSE06": 0.11, "DD-r²SCAN": 0.15, "HISS": 0.12, "r²SCAN": 0.05}, "distance_between_the_minima_u½Å": {"HSE06": 1.35, "DD-r²SCAN": 1.07, "HISS": 1.61, "r²SCAN": 0.85}, "longest_move_of_an_atom_Å": {"HSE06": 0.08, "DD-r²SCAN": 0.06, "HISS": 0.1, "r²SCAN": 0.05}, "states": [{"charge": 1, "net_spin_μB": 0, "structure_in_HSE06": "One Ni lies between the sites, with 5 Si at 2.29 to 2.37 Å and 1 In at 2.54 Å. One In lies on a 4-fold site of Si, with 4 Si at 2.48 to 2.75 Å and 1 Ni at 2.54 Å. Those two atoms are 2.54 Å apart.", "relaxation_energy_eV": {"HSE06": 0.11, "DD-r²SCAN": 0.07, "HISS": 0.17, "r²SCAN": 0.05}, "phonon_energy_meV": {"HSE06": 23, "DD-r²SCAN": 23, "HISS": 23, "r²SCAN": 23}, "Huang_Rhys_factor": {"HSE06": 4.8, "DD-r²SCAN": 3.1, "HISS": 7.1, "r²SCAN": 2.0}}, {"charge": 0, "net_spin_μB": 1, "structure_in_HSE06": "One Ni lies between the sites, with 5 Si at 2.27 to 2.37 Å and 1 In at 2.52 Å. One In lies on a 4-fold site of Si, with 4 Si at 2.48 to 2.67 Å and 1 Ni at 2.52 Å. Those two atoms are 2.52 Å apart.", "relaxation_energy_eV": {"HSE06": 0.11, "DD-r²SCAN": 0.08, "HISS": 0.16, "r²SCAN": 0.05}, "phonon_energy_meV": {"HSE06": 23, "DD-r²SCAN": 24, "HISS": 23, "r²SCAN": 25}, "Huang_Rhys_factor": {"HSE06": 4.8, "DD-r²SCAN": 3.3, "HISS": 6.9, "r²SCAN": 2.1}}], "electron_capture": {"reaction": "In_Si–Ni_i(+1) + e⁻ → In_Si–Ni_i(0)", "centre": "attractive", "energy_released_eV": {"HSE06": 1.03, "DD-r²SCAN": 1.0, "HISS": 1.3, "r²SCAN": 0.72}, "barrier_rests_on_an_extended_curve_in": "r²SCAN", "barrier_on_the_curves_eV": {"HSE06": "over 2.5", "DD-r²SCAN": "over 2.5", "HISS": "over 2.5", "r²SCAN": "over 2.5"}, "Marcus's_barrier_eV": {"HSE06": 1.93, "DD-r²SCAN": "over 2.5", "HISS": 2.0, "r²SCAN": 2.32}, "emitted_light_eV": {"HSE06": 0.92, "DD-r²SCAN": 0.92, "HISS": 1.14, "r²SCAN": 0.67}, "its_width_at_0_K_eV": {"HSE06": 0.12, "DD-r²SCAN": 0.1, "HISS": 0.14, "r²SCAN": 0.09}, "absorbed_light_that_frees_the_carrier_eV": {"HSE06": 1.14, "DD-r²SCAN": 1.08, "r²SCAN": 0.77}, "doubts_on_the_cross_section": "In HSE06 the capture releases over three times its relaxation energy, where one vibration gives far too little, and other routes usually take over. An attractive centre often captures much faster through its hydrogen-like states.", "direct_multiphonon_cross_section_at_300_K_cm²": {"HSE06": "under 1e-24", "DD-r²SCAN": "under 1e-24", "HISS": "under 1e-24", "r²SCAN": "under 1e-24"}, "in_HSE06": {"coupling_eV_per_u½Å": 0.0035, "coupling_taken_at": "In_Si–Ni_i(0)", "Sommerfeld_factor_at_300_K": 7.4}}, "hole_capture": {"reaction": "In_Si–Ni_i(0) + h⁺ → In_Si–Ni_i(+1)", "centre": "neutral", "energy_released_eV": {"HSE06": 0.11, "DD-r²SCAN": 0.15, "HISS": 0.12, "r²SCAN": 0.05}, "barrier_on_the_curves_eV": {"HSE06": 0.0, "DD-r²SCAN": 0.02, "HISS": 0.0, "r²SCAN": 0.0}, "Marcus's_barrier_eV": {"HSE06": 0.0, "DD-r²SCAN": 0.02, "HISS": 0.0, "r²SCAN": 0.0}, "emitted_light_eV": {"DD-r²SCAN": 0.07}, "absorbed_light_that_frees_the_carrier_eV": {"HSE06": 0.22, "DD-r²SCAN": 0.22, "HISS": 0.28, "r²SCAN": 0.1}, "direct_multiphonon_cross_section_at_300_K_cm²": {"HSE06": 1.4e-14, "DD-r²SCAN": 1.1e-14, "HISS": 1e-14, "r²SCAN": 9.8e-15}, "its_range_among_the_hybrids_in_decades": 0.1, "in_HSE06": {"coupling_eV_per_u½Å": 0.023, "coupling_taken_at": "In_Si–Ni_i(+1)", "Sommerfeld_factor_at_300_K": 1.0, "coefficient_at_300_K_cm³_per_s": 2.2e-07, "cross_section_cm²": {"150 K": 2.5e-14, "450 K": 9.6e-15}, "its_activation_energy_near_300_K_eV": -0.02}}, "agreement_between_methods": {"the_level_lies": {"in the gap's lower half": "HSE06, DD-r²SCAN, HISS and r²SCAN"}, "the_lower_barrier_on_the_curves_is": {"the hole's": "HSE06, DD-r²SCAN, HISS and r²SCAN"}, "the_electron's_capture_is": {"inverted": "HSE06, DD-r²SCAN, HISS and r²SCAN"}, "the_hole's_capture_is": {"inverted": "HSE06, DD-r²SCAN and r²SCAN", "not inverted": "HISS"}, "range_of_λ_among_the_hybrids_as_percent_of_its_mean": 74}, "atoms_in_HSE06": {"orbital_that_takes_the_carrier": "By Löwdin's projections at x = 0.5 and one k-point, which can make like atoms differ, it has 18% on Ni1 (mostly d), 13% on Si2 (mostly p), 12% on In1 (mostly p), 10% on Si3 (mostly p) and 6% on Si1 (mostly p), and 12% on the half of the atoms that is furthest from the defect.", "bonds_and_near_distances_that_change_most_Å_from_+1_to_0": ["Si2–In1 2.753 → 2.673", "Si3–In1 2.753 → 2.673", "Si3–Ni1 2.317 → 2.349", "Si2–Ni1 2.317 → 2.348", "Si10–Si8 2.392 → 2.362", "Si9–Si11 2.392 → 2.362"], "columns": "atom | place at x = 0, in Å from the defect's middle | move to x = 1, in Å | moments at x = 0 and 1, in μB", "nearest_atoms": ["In1 | 0.31 0.31 -1.19 | 0.02 0.02 0.05 | 0.00 0.09", "Ni1 | -0.31 -0.31 1.19 | 0.01 0.01 0.03 | 0.00 0.48", "Si1 | -1.06 -1.06 3.23 | -0.01 -0.01 -0.01 | 0.00 0.05", "Si2 | -1.16 1.77 0.62 | 0.00 0.01 -0.08 | 0.00 0.06", "Si3 | 1.77 -1.16 0.62 | 0.01 0.00 -0.08 | 0.00 0.06", "Si4 | 0.28 -2.52 1.80 | 0.04 0.01 0.00 | 0.00 0.00", "Si5 | -2.52 0.28 1.80 | 0.01 0.04 0.00 | 0.00 0.00", "Si6 | 1.82 1.83 -2.44 | 0.00 0.00 -0.01 | 0.00 0.01", "Si7 | -1.21 -1.21 -2.46 | 0.03 0.03 0.01 | 0.00 0.00", "Si8 | 2.98 -2.38 -1.00 | 0.04 -0.05 0.02 | 0.00 0.02", "Si9 | -2.38 2.98 -1.00 | -0.05 0.04 0.02 | 0.00 0.02", "Si10 | 4.36 -3.74 0.40 | 0.03 -0.03 -0.01 | 0.00 0.02", "Si11 | -3.74 4.36 0.40 | -0.03 0.03 -0.01 | 0.00 0.02"]}, "curves_in_HSE06": {"columns": "x | Q in u½Å | the cell's energy in eV above its own minimum, of In_Si–Ni_i(+1) | of In_Si–Ni_i(0). Brackets mark a point that the curve leaves out, as one charge's electrons are changing their state there or before it, and a dash one that wasn't obtained.", "points": ["-4.97 | -6.71 | 2.578 | 3.438", "-3.59 | -4.85 | 1.388 | 2.122", "-2.33 | -3.15 | 0.595 | 1.156", "-1.13 | -1.52 | 0.141 | 0.485", "0.00 | 0.00 | 0.000 | 0.109", "0.25 | 0.34 | 0.007 | 0.062", "0.50 | 0.67 | 0.027 | 0.028", "0.75 | 1.01 | 0.062 | 0.007", "1.00 | 1.35 | 0.109 | 0.000", "2.13 | 2.87 | 0.482 | 0.143", "3.30 | 4.46 | (1.117) | 0.604", "4.49 | 6.06 | – | 1.402", "5.74 | 7.75 | – | 2.599"]}, "host_crystal": {"primitive_cell_Å": ["0.0000 2.7221 -2.7221", "-2.7221 -2.7221 0.0000", "0.0000 2.7221 2.7221"], "supercell_matrix": [[-3, -6, -3], [-3, 0, 3], [-3, 0, -3]], "nearest_image_Å": 16.3, "means_over_directions_in_HSE06": {"optical_permittivity": 11.22, "static_permittivity": 11.2}, "masses_of_one_band_and_valley_in_HSE06": {"electron": {"density_of_states": 0.32, "harmonic_mean": 0.26}, "hole": {"density_of_states": 0.57, "harmonic_mean": 0.22}}}, "notes_on_the_results": {"notes_with_values_in_HSE06_unless_they_name_another_method": ["At the other charge's structure In_Si–Ni_i(+1) has a lower electronic state than the one whose values are given: by 0.05 eV in HISS (net spin 0 μB)."]}, "run_times": ["HSE06 relaxation and search for lower electronic states in our DFT code, 3 runs (217 atoms): 36 to 49 s each on one H100.", "HSE06 in our DFT code: both charges' relaxations, the points of both curves, and the searches for lower electronic states (217 atoms): 406 s on one H100.", "HSE06 relaxation of the perfect supercell, and band edges in the primitive cell, in our DFT code (216 atoms): 15 s on one H200.", "HSE06 electron–phonon couplings with the band edges in our DFT code (217 atoms): 334 s on one H100.", "DD-r²SCAN in our DFT code: both charges' relaxations, the points of both curves, and the searches for lower electronic states (217 atoms): 768 s on one H100.", "DD-r²SCAN relaxation of the perfect supercell, and band edges in the primitive cell, in our DFT code (216 atoms): 21 s on one H100.", "HISS in our DFT code: both charges' relaxations, the points of both curves, and the searches for lower electronic states (217 atoms): 529 s on one H100.", "HISS relaxation of the perfect supercell, and band edges in the primitive cell, in our DFT code (216 atoms): 27 s on one H200.", "r²SCAN in our DFT code: both charges' relaxations, the points of both curves, and the searches for lower electronic states (217 atoms): 4,346 s on 32 vCPUs (AMD EPYC 9755).", "r²SCAN relaxation of the perfect supercell, and band edges in the primitive cell, in our DFT code (216 atoms): 62 s on 32 vCPUs (AMD EPYC)."]}